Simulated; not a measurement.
{"formula": "Ta3N5", "space_group": "Cmcm", "property": "point defect", "of": {"defect": "Ta vacancy", "site": ["Ta", "4c", 0, 0.1968, 0.25]}, "method": {"name": "r²SCAN supercell at one k-point, searched from several starting structures in PBEsol, corrected for its size, and set against HSE06's band edges, with the energies of the states that are stable or nearly so from a larger supercell of 160 atoms", "program": "VASP 6.6.1, with our DFT code for the band edges and the permittivity, and pydefect 0.10.1 for the correction", "known_error": "This sort of defect wasn't checked systematically, but donors' levels deeper than 0.1 eV were 0.4 eV from measured ones on average, and anion vacancies' 0.6 eV; formation energies were 0.5 eV off for Schottky and Frenkel pairs, nearly all in halides, and a like calculation of neutral oxygen vacancies was 0.8 eV off; those tests had no larger supercell."}, "notes": ["The remaining notes are on the crystal's structure and ground state.", "The gap in r²SCAN is typically 20 to 30% too narrow, by our tests."], "caution": "Some of these results are doubtful; see the notes after them.", "values": {"host_band_gap_eV": 2.24, "stable_charges": [1, 0, -5], "transition_levels": [{"charges": "+1/0", "above_valence_band_eV": 1.39, "below_conduction_band_eV": 0.85, "kind": "electron localised at the defect"}, {"charges": "0/-5", "above_valence_band_eV": 1.58, "below_conduction_band_eV": 0.66}], "formation_energy_with_fermi_level_at_valence_band_top_eV": {"+1": 4.92, "0": 6.3, "-1": 8.43, "-2": 10.2, "-3": 11.37, "-5": 14.2}, "formation_energy_with_fermi_level_in_mid_gap_eV": 6.04, "growth_for_these_energies": {"chemical_potentials_from_elements_at_0_K_eV": {"Ta": -1.7}, "in_equilibrium_with": ["solid TaN from the Materials Project"]}, "unpaired_electrons": {"+1": 0, "0": 1, "-5": 0}, "capture_of_a_carrier": {"charge_before": 0, "captures": "hole", "zero_phonon_line_eV": 1.39, "relaxation_energy_eV": 0.47, "mean_phonon_energy_meV": 121, "huang_rhys_factor": null, "classical_barrier_to_nonradiative_capture_eV": 0.44, "emission_peak_if_radiative_eV": 0.91, "emission_width_at_300_K_eV": 0.57}}, "structure": {"cell": {"a": 3.873, "b": 10.26, "c": 10.296}, "sites": [["Ta", "4c", 0, 0.1968, 0.25], ["Ta", "8f", 0, 0.1334, 0.56], ["N", "4c", 0, 0.7631, 0.25], ["N", "8f", 0, 0.047, 0.1188], ["N", "8f", 0, 0.3079, 0.0741]], "relaxed_in": "r²SCAN", "starting_structure": "a measured one from the Crystallography Open Database"}, "ground_state": {"method": "r²SCAN", "program": "our DFT code", "energy_above_hull_meV_per_atom": 0, "magnetic_order": "none"}, "notes_on_the_results": {"notes": ["Charges from +1 to −5 were calculated, in a supercell of 80 atoms whose images lie 10.3 Å apart. There, at one mean-value k-point, away from Γ, VASP relaxed 119 defect structures with PBEsol, and then, with r²SCAN, the best at each charge that the defect held. A relaxation stops, often at its first step in the second functional, once it is predicted to gain under 4 meV more in the first or 8 meV in the second, and that gain is counted. One that runs out of steps may have up to 50 meV left. The size correction (after Kumagai and Oba) uses a static permittivity of 33 to 56 by axis. Each of two sites of Ta had its own search through the charges. The numbers here are for the site Ta1, on which the defect costs least in r²SCAN, to within 0.1 eV, in mid-gap.", "Aligned by the mean electrostatic potential, HSE06's valence-band top lies 0.43 eV below r²SCAN's, and its conduction-band bottom 0.22 eV above r²SCAN's, whose gap is 1.58 eV with the supercell's settings. These values leave out spin–orbit coupling, which hardly changes the ground state's gap. Unless it is said below, a deep level stays put while those edges move, so its depth changes by that edge's shift.", "With r²SCAN, VASP also relaxed the states that are stable or nearly so in a larger supercell, of 160 atoms whose images lie 12.9 Å apart, and corrected them likewise. That changed their energies by −0.35 eV at +1, −0.29 eV at 0, −0.32 eV at 0 with the electron trapped, −0.28 eV at −1, +0.16 eV at −2, −0.02 eV at −3, +0.19 eV at −4 and +0.20 eV at −5. The results include those changes, while the structures, the relaxation that follows a capture and any other state's energy are the first cell's. Counting from the valence-band top, the first cell alone gave (+1/0) at 1.36 eV; (0/−5) at 1.47 eV. A still larger cell might move (0/−5) and the formation energy by up to as much again, either way.", "At the level (+1/0) the electron is localised in an antibonding orbital around one N (one with 1 Ta neighbour). Its energy is taken from the orbital that it fills, in the distorted cell with that orbital empty, since r²SCAN would spread it out, and moves with the conduction-band bottom from r²SCAN to HSE06. The level (0/−5) takes more than one electron at once (negative U), and there the charge −1 lies 0.55 eV higher, −2 lies 0.74 eV higher, −3 lies 0.33 eV higher and −4 lies 1.47 eV higher.", "At a charge of −5, its 6 nearest N (at first 2.05 to 2.14 Å away) move about 0.15 Å outwards. At a charge of +1, its 6 nearest N (at first 2.05 to 2.14 Å away) move by up to 0.2 Å outwards and 0.5 Å inwards, and two N have formed a bond of 1.11 Å. At a charge of 0 the defect has the localised electron. 35% of its orbital is on one N, with 35% on another N nearby. The first N's bond to Ta, of 2.66 Å, shortens by 0.26 Å.", "At a charge of −3 it or the atoms near it can rearrange, but the best such structure that was found misses being stable by 0.33 eV where it comes nearest: one N atom nearby moves 1.4 Å, and then has 1 N at 1.35 Å.", "By these energies the crystal can't form from N₂ at 1000 K and 1 bar (−1.03 eV for N), so the growth that needs the least of that gas is taken, whether or not it is the best.", "At a charge of 0 the defect can capture a hole from the valence-band top, which frees 1.39 eV. The atoms then move, by 2.0 amu^½ Å in mass-weighted distance, and give 0.47 eV to phonons, so the emission peaks at 0.91 eV. Of that relaxation, 0.13 eV is the correction for the cell's size, mostly for the ions' polarisation beyond it. The motion and its forces are only those within the cell. By the forces that set off that motion, the phonons' mean energy is 121 meV, and so the Huang–Rhys factor is 3.9. That makes the band 0.56 eV wide at half its height in the cold, and 0.57 eV at 300 K. The two states' parabolas cross 0.44 eV up, which is the classical barrier to capture without light. Any error in HSE06's gap passes into these energies. Stiff modes rule the phonons' mean energy, and far softer ones the atoms' motion, so that Huang–Rhys factor can't be trusted. In our tests in GaN, this method's emission peaks were 0.15 to 0.9 eV too low.", "At a charge of −3 or above, the vacancy's holes can bond the anions around it in many ways. So further starting structures brought those anions together, or moved one towards the empty site. The most promising new structures, if any, were also relaxed in r²SCAN, and count where it finds them clearly lower. A still lower one isn't ruled out. At a charge of −5 the correction for the cell's size is 1.7 eV. It takes the charge as a point, and hasn't been tested here at so high a charge, so what rests on that state is less sure than usual.", "The levels on the other site are only for information, and are from r²SCAN's energies in the first supercell, counted from HSE06's valence-band top. On Ta2 it costs 0.03 eV more in mid-gap, and has (+3/+1) at 0.99 eV; (+1/−5) at 1.51 eV.", "With the Fermi level at the valence-band top, the formation energy is 14.09 eV at a charge of −4. By these runs that charge is never stable.", "The size correction reaches 1.7 eV in the first supercell, so the energy at a charge of −5 is less sure. Only the nearest neighbours are listed, so longer bonds may be left out. An element's sites are numbered in the order in which the structure lists them."]}, "run_times": {"this_property": ["Our DFT code, r²SCAN single point (16 atoms, 48 k-points): 7 s on 4 vCPUs (AMD EPYC).", "Our DFT code, HSE06 single point with band energies (16 atoms, 81 k-points, bands at 10 k-points): 2.4 min on 16 vCPUs (AMD EPYC).", "Our DFT code, r²SCAN single point with band energies (16 atoms, 96 k-points, bands at 4 k-points): 10 s on 4 vCPUs (AMD EPYC).", "Our DFT code, r²SCAN DFPT Γ-point phonons, permittivity and Born charges with their ground state (16 atoms, 80 k-points, further k-points of its own for the field's response): 58 s on 16 vCPUs (Intel Xeon).", "pydefect, finite-size charge corrections, 146 runs: 2 to 5 s each on 4 vCPUs, summing to 5.8 min.", "Its runs, timed or not, include those on the perfect crystal, and any on an element, but not those behind its hull of competing phases."]}}